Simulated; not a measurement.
{"formula": "Ca2MnAlO5", "space_group": "Ima2", "property": "vacancy", "of": {"defect": "Al vacancy", "charge": 0}, "method": {"name": "r²SCAN+U (U = 1.7 eV on Mn) supercell, relaxed in a fixed cell", "program": "dft", "known_error": ""}, "notes": ["It is in a ferromagnetic supercell of 90 atoms that repeats every 11.2 Å.", "No start put an electron or a hole on a chosen atom, so a lower state in which one is trapped may have been missed.", "In the compound the chemical potential of Al is at most its element's, and wherever it is lower, the vacancy costs less by as much.", "The remaining notes are on the crystal's structure and ground state.", "r²SCAN+U can choose the wrong magnetic order, or give one to a crystal that really has none."], "caution": "Some of these results are doubtful; see the notes after them.", "values": {"formation_energy_with_its_atom_put_in_its_element_eV": 8.18, "the_same_with_no_atom_moved_eV": 12.15, "element_as": "fcc Al (space group Fm-3m)", "change_of_net_moment_muB": -3.0}, "structure": {"cell": {"a": 14.712, "b": 5.544, "c": 5.279}, "sites": [["Ca", "8c", 0.111, 0.0291, 0], ["Mn", "4a", 0, 0, 0.4901], ["Al", "4b", 0.25, 0.5733, 0.0306], ["O", "4b", 0.25, 0.6441, 0.3641], ["O", "8c", 0.0135, 0.7465, 0.2417], ["O", "8c", 0.148, 0.0709, 0.4602]], "relaxed_in": "r²SCAN+U (U = 1.7 eV on Mn)", "starting_structure": "a measured one from the Crystallography Open Database"}, "ground_state": {"method": "r²SCAN+U", "program": "dft", "energy_above_hull_meV_per_atom": 3, "magnetic_order": "ferromagnetic", "kind_of_order_is_decided_in_this_method": false}, "notes_on_the_results": {"notes": ["Relaxing moves the nearest atoms: 4 O by 0.21 to 0.47 Å outwards. The distances that shorten by 0.4 Å or more, to under 3.6 Å, are 2 Mn–O from 2.22 to 1.80 Å, 1 Al–O from 3.54 to 3.02 Å and 2 O–O from 3.68 to 3.27 Å.", "The defect shifts the Fermi level of so small a cell, so the energy can lie 0.5 eV above a lone defect's.", "A learned potential (PET-OMat) gave DFT its first guess, and found no other low minimum by pushing the atoms around this vacancy. From the undistorted crystal, DFT reached the same energy.", "The remaining notes are on the crystal's structure and ground state.", "The gap depends on the magnetic order: on the k-points of the final runs in r²SCAN+U, an order with opposed spins at +4.6 meV per Mn has a gap of about 1.3 eV, where the given order has none.", "The crystal comes out as a metal with its U, which suits insulators: a U favours moments, and an order of charges or orbitals that would open a gap can be missed."]}, "run_times": {"this_property": ["The learned potential PET-OMat, relaxations of a supercell with a vacancy (89 atoms, 1 defect position): 79 s on 16 vCPUs (AMD EPYC).", "r²SCAN+U relaxation in a fixed cell, 3 runs (16 k-points, spin-polarised): from 1.9 min (90 atoms, 5 steps) to 3.5 min (89 atoms, 9 steps) on 16 vCPUs (AMD EPYC), summing to 7.5 min.", "r²SCAN+U single point, 3 runs (spin-polarised): from 74 s (18 atoms, 640 k-points) to 14 min (89 atoms, 128 k-points) on 16 vCPUs, summing to 17 min.", "r²SCAN+U single point (18 atoms, 80 k-points, spin-polarised): 40 s on 4 vCPUs (AMD EPYC).", "Together these used 6.9 vCPU-hours.", "Its runs, timed or not, include those on the perfect crystal, but not any shared ones behind its element's energy."]}}